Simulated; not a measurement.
{"formula": "Sc3Pd12Zn", "space_group": "P4/mmm", "property": "plasma frequency and Fermi velocity", "method": {"name": "r²SCAN", "program": "The DFT code and BoltzTraP2 26.3.1", "known_error": "In our tests on 28 metals, its plasma frequencies missed the measured ones by 13% in the median and were mostly too high, most of all in the magnets Fe and FeSn, at 1.7 and 2.6 times the measured."}, "notes": ["BoltzTraP2 interpolated the bands from 1356 irreducible k-points. The sums over the Fermi surface are at 300 K, without spin–orbit coupling. The plasma frequency is Drude's, unscreened. All electrons are taken to have one mean free path λ, which isn't calculated. Correlations that make electrons heavier are left out."], "values": {"plasma_frequency_eV": 3.94, "rms_fermi_velocity_1e5_m_per_s": 3.58, "resistivity_times_mean_free_path_1e-16_ohm_m2": 13.3, "lowest_plasma_frequency_eV": 2.85, "highest_plasma_frequency_eV": 4.38, "resistivity_times_mean_free_path_along_best_axis_1e-16_ohm_m2": 11.1, "resistivity_times_mean_free_path_along_worst_axis_1e-16_ohm_m2": 22.6}, "structure": {"cell": {"a": 3.957, "c": 15.745}, "sites": [["Sc", "1a", 0, 0, 0], ["Sc", "2g", 0, 0, 0.2548], ["Pd", "1c", 0.5, 0.5, 0], ["Pd", "1d", 0.5, 0.5, 0.5], ["Pd", "2h", 0.5, 0.5, 0.2525], ["Pd", "4i", 0, 0.5, 0.1265], ["Pd", "4i", 0, 0.5, 0.3796], ["Zn", "1b", 0, 0, 0.5]], "relaxed_in": "r²SCAN", "starting_structure": "a calculated one from the Alexandria database"}, "ground_state": {"method": "r²SCAN", "program": "dft", "energy_above_hull_meV_per_atom": 17, "magnetic_order": "none"}, "notes_on_the_results": {"notes": ["The plasma frequency is 4.38 eV in the ab plane and 2.85 along c, with a root mean square of 3.94. On their own k-mesh, these sums have 0.71 states per eV and atom at the Fermi level.", "The resistivity times λ is 11.1 × 10⁻¹⁶ Ω m² in the ab plane and 22.6 along c, with a harmonic mean of 13.3."]}, "run_times": {"this_property": ["r²SCAN single point with band energies, 11 runs (16 atoms, 196 k-points): from 8 s (bands at 44 k-points) to 76 s (bands at 320 k-points) on 16 vCPUs, summing to 7.8 min.", "BoltzTraP2, band interpolation and Boltzmann transport, 5 runs (16 atoms, 11 bands): from 7 s (44 irreducible k-points) to 23 s (1,356 irreducible k-points) on 4 vCPUs (Intel Xeon), summing to 62 s.", "Together these used 2.2 vCPU-hours."]}}